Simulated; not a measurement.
{"formula": "Sr2NiAuSn4", "space_group": "Amm2", "property": "Mössbauer parameters", "of": {"nucleus": "197Au"}, "method": {"name": "r²SCAN", "program": "dft", "known_error": "Those of linear gold(I) were 11 to 38% too small, and those of square-planar gold(III) up to 1.9 mm/s off, most of all where the measured one is near zero."}, "notes": ["Spin–orbit coupling is left out, which can move the gradients at and beside Au and Sn. In our tests it moved some heavy elements' by next to nothing, and Bi's in Bi₂Se₃ by over half.", "The line was fitted to shifts from −1.47 to +2.45 mm/s, so one outside that range may be further off."], "structure": {"cell": {"a": 4.563, "b": 4.648, "c": 19.539}, "sites": [["Sr", "2a", 0, 0, 0], ["Sr", "2b", 0.5, 0, 0.2177], ["Ni", "2a", 0, 0, 0.791], ["Au", "2b", 0.5, 0, 0.438], ["Sn", "2a", 0, 0, 0.3531], ["Sn", "2a", 0, 0, 0.6614], ["Sn", "2b", 0.5, 0, 0.575], ["Sn", "2b", 0.5, 0, 0.8531]], "relaxed_in": "r²SCAN", "starting_structure": "a calculated one from the Open Quantum Materials Database"}, "values": {"sites": {"Au": {"isomer_shift_mm_per_s": null, "quadrupole_splitting_mm_per_s": -0.7, "Vzz_1e21_V_per_m2": -6.4, "asymmetry": 0.4, "Vzz_axis": "along c (towards a neighbouring Sn)"}}}, "ground_state": {"method": "r²SCAN", "program": "dft", "energy_above_hull_meV_per_atom": 15, "magnetic_order": "none"}, "notes_on_the_results": {"notes": ["The parameters are for atoms at rest. Velocities are for the γ ray of 77.3 keV. The splitting has the sign of eQVzz, for the ground level's tabulated quadrupole moment Q of +547 mb (Stone, IAEA, INDC(NDS)-0833, 2021).", "At Au the isomer shift comes out as +3.47 mm/s.", "By Löwdin's projections in the DFT code, Au's d orbitals hold 9.62 electrons, and dxy + dx²−y² − (dxz + dyz)/2 − dz² is 0.00, with z along the axis of Vzz. These counts move charge from anions to cations, so they compare only between sites with like neighbours, and to about 0.03 electron. A positive imbalance makes Vzz more positive, but uneven p orbitals, which aren't counted, often outweigh it.", "The isomer shift is against a source in Pt, from the density at the nucleus by a straight line that is fitted to the measured shifts of 12 sites. It misses those by nearly a fifth of their range, so the shift isn't given as a value."]}, "run_times": {"this_property": ["r²SCAN single point with electric field gradients (8 atoms, 1,872 k-points): 6.0 min on 4 vCPUs (Intel Xeon).", "r²SCAN single point with electric field gradients on a coarser k-mesh as a check (8 atoms, 896 k-points): 2.7 min on 4 vCPUs (Intel Xeon).", "r²SCAN single point (8 atoms, 448 k-points): 58 s on 4 vCPUs (AMD EPYC).", "Together these used 38 vCPU-minutes."]}}